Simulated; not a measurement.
{"series": "Capture at the levels of S_O–Ta_Hf in monoclinic HfO₂", "what_changes": "the charge", "about": "These values are gathered from the members' own records, and the series may have further members that aren't given here. A pair of members is compared in the methods that have both. The methods disagree on it if two put it in opposite orders, each by more than any stated margin, and it's otherwise too close to tell if one is within that margin. Signs are counted likewise. A percentage is null where the mean size is within the margin. Agreement between methods doesn't show that they're right.", "quantities": [{"quantity": "the level above the valence band, in eV", "methods_and_checks": ["DFT, in supercells of 120 to 224 sites, with the screened hybrid HSE06, r²SCAN with 1/ε∞ of exact exchange (DD-r²SCAN), the middle-range hybrid HISS and plain r²SCAN. Each has its own band edges and its own curves, along the line between the two charges' minima. A small v is a vacancy. HSE06's levels passed their lab check, missing 55 measured ones, mostly in Si, Ge and GaN, by 0.13 eV on average (10% of the gap), while HISS's and r²SCAN's failed it. HSE06's differences within a host missed by 0.14 eV, nearly their own mean size, its only three in oxides were about 0.4 eV too shallow, and no gate oxide or silicon nitride was checked."], "members": [{"member": "(+3/+2)", "note": "It lies on site 2 of O's 2 kinds (3 Hf at a mean 2.08 Å in the crystal). +2 is never the stable charge. Its own record has further notes. In S_O–Ta_Hf(+3), S has left its site.", "HSE06": 2.29, "DD-r²SCAN": 2.63, "HISS": 2.89, "r²SCAN": 1.33}, {"member": "(+2/+1)", "note": "It lies on site 2 of O's 2 kinds (3 Hf at a mean 2.08 Å in the crystal). +2 is never the stable charge. Its own record has further notes.", "HSE06": 1.27, "HISS": 1.72, "r²SCAN": 0.6}, {"member": "(+1/0)", "note": "It lies on site 2 of O's 2 kinds (3 Hf at a mean 2.08 Å in the crystal). Its own record has further notes.", "HSE06": 4.3, "DD-r²SCAN": 4.7, "HISS": 4.81, "r²SCAN": 3.59}, {"member": "(0/-1)", "note": "It lies on site 2 of O's 2 kinds (3 Hf at a mean 2.08 Å in the crystal).", "HSE06": 4.9, "DD-r²SCAN": 5.31, "HISS": 5.56, "r²SCAN": 4.07}, {"member": "(-1/-2)", "note": "It lies on site 2 of O's 2 kinds (3 Hf at a mean 2.08 Å in the crystal). It's outside the gap in r²SCAN.", "HSE06": 5.63, "DD-r²SCAN": 6.24, "HISS": 6.5, "r²SCAN": 4.75}]}, {"quantity": "the mean of the two charges' relaxation energies, in eV", "methods_and_checks": ["DFT, in supercells of 120 to 224 sites, with the screened hybrid HSE06, r²SCAN with 1/ε∞ of exact exchange (DD-r²SCAN), the middle-range hybrid HISS and plain r²SCAN. Each has its own band edges and its own curves, along the line between the two charges' minima. A small v is a vacancy. These missed their lab check: 20 in HSE06, mostly in GaN, were too large by 0.17 eV on average (53% of their mean), as an offset and not a factor, though changes within a host were good to 28%."], "members": [{"member": "(+3/+2)", "note": "It lies on site 2 of O's 2 kinds (3 Hf at a mean 2.08 Å in the crystal). +2 is never the stable charge. Its own record has further notes. In S_O–Ta_Hf(+3), S has left its site.", "HSE06": 2.13, "DD-r²SCAN": 2.23, "HISS": 2.35, "r²SCAN": 1.93}, {"member": "(+2/+1)", "note": "It lies on site 2 of O's 2 kinds (3 Hf at a mean 2.08 Å in the crystal). +2 is never the stable charge. Its own record has further notes. r²SCAN's rests on an extended curve.", "HSE06": 1.26, "DD-r²SCAN": 1.31, "HISS": 1.38, "r²SCAN": 1.08}, {"member": "(+1/0)", "note": "It lies on site 2 of O's 2 kinds (3 Hf at a mean 2.08 Å in the crystal). Its own record has further notes.", "HSE06": 0.83, "DD-r²SCAN": 0.87, "HISS": 0.9, "r²SCAN": 0.75}, {"member": "(0/-1)", "note": "It lies on site 2 of O's 2 kinds (3 Hf at a mean 2.08 Å in the crystal).", "HSE06": 0.72, "DD-r²SCAN": 0.77, "HISS": 0.8, "r²SCAN": 0.65}, {"member": "(-1/-2)", "note": "It lies on site 2 of O's 2 kinds (3 Hf at a mean 2.08 Å in the crystal). HSE06's, DD-r²SCAN's, HISS's and r²SCAN's rest on an extended curve.", "HSE06": 0.75, "DD-r²SCAN": 0.8, "HISS": 0.84, "r²SCAN": 0.61}], "agreement": {"margin": 0.03, "all methods": {"on_each_member's_sign": {"agree": 5, "disagree": 0}, "on_each_pair's_order": {"agree": 9}}, "DD-r²SCAN against HSE06": {"on_each_member's_sign": {"agree": 5, "disagree": 0}, "on_each_pair's_order": {"agree": 9, "disagree": 0}, "mean_difference": 0.058, "mean_absolute_difference_as_percent_of_the_mean_size": 5.1, "mean_absolute_difference_in_changes_between_members_as_percent_of_their_mean_size": 3.6}, "HISS against HSE06": {"on_each_member's_sign": {"agree": 5, "disagree": 0}, "on_each_pair's_order": {"agree": 9, "disagree": 0}, "mean_difference": 0.116, "mean_absolute_difference_as_percent_of_the_mean_size": 10.2, "mean_absolute_difference_in_changes_between_members_as_percent_of_their_mean_size": 10.2}, "r²SCAN against HSE06": {"on_each_member's_sign": {"agree": 5, "disagree": 0}, "on_each_pair's_order": {"agree": 9, "disagree": 0}, "mean_difference": -0.134, "mean_absolute_difference_as_percent_of_the_mean_size": 11.8, "mean_absolute_difference_in_changes_between_members_as_percent_of_their_mean_size": 10.8}}}, {"quantity": "the classical barrier to capturing an electron, in eV, where the level is in the gap and the curves give one under 2.5", "methods_and_checks": ["DFT, in supercells of 120 to 224 sites, with the screened hybrid HSE06, r²SCAN with 1/ε∞ of exact exchange (DD-r²SCAN), the middle-range hybrid HISS and plain r²SCAN. Each has its own band edges and its own curves, along the line between the two charges' minima. A small v is a vacancy. These missed their lab check: half of 16 in HSE06 were 0.12 to 2.3 eV where the measured activation energy is under 0.09, so a high one doesn't show that the real capture is slow."], "members": [{"member": "(+3/+2)", "note": "It lies on site 2 of O's 2 kinds (3 Hf at a mean 2.08 Å in the crystal). +2 is never the stable charge. Its own record has further notes. In S_O–Ta_Hf(+3), S has left its site. HISS's rests on an extended curve. In HSE06 and r²SCAN the carrier moves to other atoms on the way to the conduction band, and the curves follow it."}, {"member": "(+2/+1)", "note": "It lies on site 2 of O's 2 kinds (3 Hf at a mean 2.08 Å in the crystal). +2 is never the stable charge. Its own record has further notes."}, {"member": "(+1/0)", "note": "It lies on site 2 of O's 2 kinds (3 Hf at a mean 2.08 Å in the crystal). Its own record has further notes. DD-r²SCAN's and r²SCAN's rest on an extended curve.", "r²SCAN": 0.03}, {"member": "(0/-1)", "note": "It lies on site 2 of O's 2 kinds (3 Hf at a mean 2.08 Å in the crystal).", "HSE06": 0.01, "HISS": 0.02, "r²SCAN": 0.01}, {"member": "(-1/-2)", "note": "It lies on site 2 of O's 2 kinds (3 Hf at a mean 2.08 Å in the crystal).", "DD-r²SCAN": 0.06}]}, {"quantity": "the classical barrier to capturing a hole, in eV, where the level is in the gap and the curves give one under 2.5", "methods_and_checks": ["DFT, in supercells of 120 to 224 sites, with the screened hybrid HSE06, r²SCAN with 1/ε∞ of exact exchange (DD-r²SCAN), the middle-range hybrid HISS and plain r²SCAN. Each has its own band edges and its own curves, along the line between the two charges' minima. A small v is a vacancy. These missed their lab check: half of 16 in HSE06 were 0.12 to 2.3 eV where the measured activation energy is under 0.09, so a high one doesn't show that the real capture is slow."], "members": [{"member": "(+3/+2)", "note": "It lies on site 2 of O's 2 kinds (3 Hf at a mean 2.08 Å in the crystal). +2 is never the stable charge. Its own record has further notes. In S_O–Ta_Hf(+3), S has left its site.", "HSE06": 0.0, "DD-r²SCAN": 0.0, "HISS": 0.0}, {"member": "(+2/+1)", "note": "It lies on site 2 of O's 2 kinds (3 Hf at a mean 2.08 Å in the crystal). +2 is never the stable charge. Its own record has further notes. HSE06's, DD-r²SCAN's, HISS's and r²SCAN's rest on an extended curve.", "HSE06": 0.01, "r²SCAN": 0.04}, {"member": "(+1/0)", "note": "It lies on site 2 of O's 2 kinds (3 Hf at a mean 2.08 Å in the crystal). Its own record has further notes. HSE06's is over 2.5."}, {"member": "(0/-1)", "note": "It lies on site 2 of O's 2 kinds (3 Hf at a mean 2.08 Å in the crystal). HSE06's is over 2.5."}, {"member": "(-1/-2)", "note": "It lies on site 2 of O's 2 kinds (3 Hf at a mean 2.08 Å in the crystal). HSE06's is over 2.5."}]}]}